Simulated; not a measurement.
{"formula": "PtSiS", "space_group": "Pca2_1", "property": "large polarons", "method": {"name": "r²SCAN, by Fröhlich's model and Feynman's solution of it, from the band masses, the Born charges and the vibrations at Γ", "program": "dft", "known_error": "In our tests on six simple semiconductors and halides, the electrons' coupling lay within 20% of the value that follows from measurements in five (listed by Devreese, arXiv:cond-mat/0004497) and was half of it in CuCl (whose measured phonon we took from memory), and holes, edges of d or f bands and compounds of Pb, Bi or Po weren't tested."}, "notes": ["Spin–orbit coupling is left out. Where an edge is made of the levels of Pt, other than s levels, it can change that carrier's mass severalfold, and the other values change with the mass.", "Masses are in electron masses, at the polar phonons' energy from each band edge, and α is the Fröhlich coupling. The model leaves out short-range forces, which can trap a carrier whatever its α.", "Here k is in the reciprocal vectors of the cell that is given.", "The remaining notes are on the crystal's structure and ground state.", "The gap in r²SCAN is typically 20 to 30% too narrow, by our tests."], "caution": "Some of these results are doubtful; see the notes after them.", "values": {"electron_frohlich_coupling": 0.163, "electron_polaron_binding_meV": 7.4, "electron_polaron_mass_m_e": 0.3, "hole_frohlich_coupling": 0.209, "hole_polaron_binding_meV": 9.5, "hole_polaron_mass_m_e": 0.49, "mean_longitudinal_polar_phonon_meV": 45}, "structure": {"cell": {"a": 5.799, "b": 5.886, "c": 5.746}, "sites": [["Pt", "4a", 0.0119, 0.2383, 0], ["Si", "4a", 0.1074, 0.1322, 0.3893], ["S", "4a", 0.1112, 0.6408, 0.1032]], "relaxed_in": "r²SCAN", "starting_structure": "a calculated one from the Alexandria database"}, "ground_state": {"method": "r²SCAN", "program": "dft", "energy_above_hull_meV_per_atom": 0, "magnetic_order": "none"}, "notes_on_the_results": {"notes": ["ε∞ is 13.57 and ε₀ is 17.8, and 1/ε∞ − 1/ε₀, as a mean over directions, is 0.0175. The longitudinal polar modes that screen most lie between 35 and 59 meV.", "Electrons, at a point near k = (0.37, 0.5, 0.35): the conductivity mass is 0.29, and α uses ⟨√m⟩² = 0.29. Summed over the polar modes, α is 0.16, and with a mean phonon of 46 meV the length √(ħ/2mω) is 17.1 Å. The polaron is bound by 7.4 meV, and its mass is 0.30.", "Holes, at a point near k = (0.42, 0.41, 0): the conductivity mass is 0.47, and α uses ⟨√m⟩² = 0.45. Summed over the polar modes, α is 0.21, and with a mean phonon of 45 meV the length √(ħ/2mω) is 13.6 Å. The polaron is bound by 9.5 meV, and its mass is 0.49. By direction and band, the masses run from about 0.24 to 0.77 or more, so one mass stands for them only roughly. Another valley at a point near k = (0.4, 0, 0.38), 0.08 eV further from the gap, is left out.", "Each band within 0.12 eV of an edge is calculated out to 0.4 Å⁻¹ from it, and interpolated smoothly between the calculated directions. The conductivity mass is from the carriers' mean squared speed in those bands, by Boltzmann's weights. Their kT is set to two fifths of the phonons' energy, so that a parabolic band's current would be carried at that energy.", "For the coupling and the range of masses, a band is taken as a parabola in each direction, which understates α and the polaron's mass where it flattens further out. Where it doesn't reach the phonons' energy, the parabola is fitted where it comes nearest to that, and is rough. In the coupling, a split-off band counts by its Boltzmann factor at 300 K, or is left out if it's over 0.04 eV away and flat in some direction. A polaron's mass is the conductivity mass times the factor that Feynman's whole solution gives for the ellipsoid that best fits its band.", "With so narrow a calculated gap, ε∞ and a light band's mass can be far off, and the polarons' values with them."]}, "run_times": {"this_property": ["r²SCAN DFPT Γ-point phonons, permittivity and Born charges with their ground state (12 atoms, 96 k-points, further k-points of its own for the field's response): 49 s on 16 vCPUs (AMD EPYC).", "r²SCAN single point with band energies, 2 runs (12 atoms, 54 k-points): 13 s (bands at 197 k-points) and 14 s (bands at 196 k-points) on 16 vCPUs (AMD EPYC).", "r²SCAN single point with band energies, 3 runs (12 atoms, 54 k-points): from 8 s (bands at 1 k-point) to 12 s (bands at 20 k-points) on 4 vCPUs (AMD EPYC), summing to 31 s.", "Together these used 22 vCPU-minutes."]}}